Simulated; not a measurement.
{"material": "amorphous La₀.₅Ta₀.₅O₁.₂₂N₀.₅₂ on 4H-SiC", "family": "amorphous insulators on GaN and silicon carbide", "design": {"channel": "4H-SiC", "host": "Ta", "guest": "La", "share": 0.5, "nitrogen": 0.3}, "what": "one periodic stack of amorphous La₀.₅Ta₀.₅O₁.₂₂N₀.₅₂ and 4H-SiC(0001), with two interfaces", "formula": "La16Ta16C120H24N20O46Si120", "method": "Quenched from the melt with the learned potential PET-MAD, and partly relaxed in r²SCAN with the channel's inner planes held. The barriers use this stack's line-up, HSE06 edges for the channel, and dielectric-dependent PBE0 edges for the vibrating glass. The channel is two mirrored halves, whose backs are capped with hydrogen and face each other across a gap.", "check_against_measurements": {"summary": "Barriers for holes were compared with 18 photoemission values from three groups, mostly of simple oxides on GaN. A change of insulator within one group's values was 0.63 eV off, against 1.03 eV for predicting no change, but among the metal oxides alone it was hardly better than predicting no change. Barriers for electrons failed the same check (1.6 eV off, no better than no change), and oxynitrides, the interface's own dipole and the other properties are unchecked.", "properties": {"barrier for holes": {"bar": "missed, with an error in a change of 0.63 eV, where 0.5 was allowed and predicting no change gives 1.03", "least_change_taken_as_resolved": "0.65 eV"}}, "failed": {"barrier for electrons": "an error in a change of 1.63 eV, against a bar of 0.50 and 1.60 for predicting no change"}}, "known_limit": "Against 12 measured cases on GaN and SiC, ten of this method's conduction edges were within about 0.8 eV, as often high as low. MgO's was about 3 eV too low, and that of an oxide of Al and Ti 1.5 eV too high. So a change in the barrier for electrons between insulators was no better than predicting none.", "caveats": ["By our own rule, a cell is partly crystallised if its cations' strongest Bragg peak is over half a perfect crystal's. Glassy ones have 0.15 to 0.4 of it, and some lie between.", "The hybrid's gaps of these glasses can miss those of real films by about 2 eV either way. Silica's is 9.9 eV against a measured 8.9 (Afanas'ev and Stesmans, 2000), and MgO's barriers on GaN are 2.3 eV for holes and 0.1 for electrons, against a measured 1.2 and 2.8 (Supardan and colleagues, 2019)."], "quench_ps": 13.8, "partly_crystallised": false, "strongest_bragg_peak_of_the_cations": 0.331, "barriers_ev": {"electrons": 0.098, "holes": 1.017}, "r2scan_gap_at_one_k_point_ev": 1.925, "largest_force_left_ev_angstrom": 0.071, "structure_from_learned_potential": {"lattice_angstrom": [[9.228, 5.328, 0.0], [-9.228, 5.328, 0.0], [0.0, 0.0, 44.784]], "sites_fractional": [["Si", 0.9989, 0.4981, 0.6125], ["Si", 0.1602, 0.8289, 0.6122], ["Si", 0.0022, 0.0026, 0.6119], ["Si", 0.1641, 0.3345, 0.6121], ["Si", 0.3356, 0.6674, 0.6134], ["Si", 0.3374, 0.1762, 0.6127], ["Si", 0.5004, 0.5016, 0.6103], ["Si", 0.6662, 0.8353, 0.6112], ["Si", 0.4939, 0.9987, 0.6139], ["Si", 0.6685, 0.3336, 0.6126], ["Si", 0.8298, 0.6654, 0.6127], ["Si", 0.8317, 0.1675, 0.6117], ["C", 0.1669, 0.6654, 0.5984], ["C", 0.3287, 0.0013, 0.5992], ["C", 0.1682, 0.1701, 0.5981], ["C", 0.3328, 0.5001, 0.5979], ["C", 0.4991, 0.8347, 0.5983], ["C", 0.5043, 0.3366, 0.5975], ["C", 0.6664, 0.6686, 0.5974], ["C", 0.8337, 0.0017, 0.5978], ["C", 0.6629, 0.165, 0.5984], ["C", 0.8336, 0.5006, 0.5983], ["C", 0.9968, 0.8321, 0.5975], ["C", 0.998, 0.3332, 0.5973], ["Si", 0.1667, 0.6663, 0.5562], ["Si", 0.3323, 0.0002, 0.5565], ["Si", 0.1669, 0.1671, 0.556], ["Si", 0.3334, 0.5001, 0.5558], ["Si", 0.4995, 0.8337, 0.5561], ["Si", 0.5008, 0.334, 0.5556], ["Si", 0.6665, 0.6667, 0.5555], ["Si", 0.8334, 0.0005, 0.5558], ["Si", 0.6656, 0.1662, 0.5562], ["Si", 0.8336, 0.5002, 0.5561], ["Si", 0.9994, 0.8329, 0.5558], ["Si", 0.9996, 0.3334, 0.5557], ["C", 0.1667, 0.5, 0.5418], ["C", 0.3333, 0.8333, 0.5418], ["C", 0.1667, 1.0, 0.5418], ["C", 0.3333, 0.3333, 0.5418], ["C", 0.5, 0.6667, 0.5418], ["C", 0.5, 0.1667, 0.5418], ["C", 0.6667, 0.5, 0.5418], ["C", 0.8333, 0.8333, 0.5418], ["C", 0.6667, 1.0, 0.5418], ["C", 0.8333, 0.3333, 0.5418], ["C", 0.0, 0.6667, 0.5418], ["C", 0.0, 0.1667, 0.5418], ["Si", 0.1667, 0.5, 0.4995], ["Si", 0.3333, 0.8333, 0.4995], ["Si", 0.1667, 1.0, 0.4995], ["Si", 0.3333, 0.3333, 0.4995], ["Si", 0.5, 0.6667, 0.4995], ["Si", 0.5, 0.1667, 0.4995], ["Si", 0.6667, 0.5, 0.4995], ["Si", 0.8333, 0.8333, 0.4995], ["Si", 0.6667, 1.0, 0.4995], ["Si", 0.8333, 0.3333, 0.4995], ["Si", 0.0, 0.6667, 0.4995], ["Si", 0.0, 0.1667, 0.4995], ["C", 0.1667, 0.6667, 0.4854], ["C", 0.3333, 0.0, 0.4854], ["C", 0.1667, 0.1667, 0.4854], ["C", 0.3333, 0.5, 0.4854], ["C", 0.5, 0.8333, 0.4854], ["C", 0.5, 0.3333, 0.4854], ["C", 0.6667, 0.6667, 0.4854], ["C", 0.8333, 0.0, 0.4854], ["C", 0.6667, 0.1667, 0.4854], ["C", 0.8333, 0.5, 0.4854], ["C", 0.0, 0.8333, 0.4854], ["C", 0.0, 0.3333, 0.4854], ["Si", 0.1667, 0.6667, 0.4432], ["Si", 0.3333, 0.0, 0.4432], ["Si", 0.1667, 0.1667, 0.4432], ["Si", 0.3333, 0.5, 0.4432], ["Si", 0.5, 0.8333, 0.4432], ["Si", 0.5, 0.3333, 0.4432], ["Si", 0.6667, 0.6667, 0.4432], ["Si", 0.8333, 0.0, 0.4432], ["Si", 0.6667, 0.1667, 0.4432], ["Si", 0.8333, 0.5, 0.4432], ["Si", 0.0, 0.8333, 0.4432], ["Si", 0.0, 0.3333, 0.4432], ["C", 1.0, 0.5, 0.4293], ["C", 0.1667, 0.8333, 0.4293], ["C", 0.0, 0.0, 0.4293], ["C", 0.1667, 0.3333, 0.4293], ["C", 0.3333, 0.6667, 0.4293], ["C", 0.3333, 0.1667, 0.4293], ["C", 0.5, 0.5, 0.4293], ["C", 0.6667, 0.8333, 0.4293], ["C", 0.5, 1.0, 0.4293], ["C", 0.6667, 0.3333, 0.4293], ["C", 0.8333, 0.6667, 0.4293], ["C", 0.8333, 0.1667, 0.4293], ["Si", 1.0, 0.5, 0.387], ["Si", 0.1667, 0.8333, 0.387], ["Si", 0.0, 0.0, 0.387], ["Si", 0.1667, 0.3333, 0.387], ["Si", 0.3333, 0.6667, 0.387], ["Si", 0.3333, 0.1667, 0.387], ["Si", 0.5, 0.5, 0.387], ["Si", 0.6667, 0.8333, 0.387], ["Si", 0.5, 1.0, 0.387], ["Si", 0.6667, 0.3333, 0.387], ["Si", 0.8333, 0.6667, 0.387], ["Si", 0.8333, 0.1667, 0.387], ["C", 0.1667, 0.6667, 0.373], ["C", 0.3333, 0.0, 0.373], ["C", 0.1667, 0.1667, 0.373], ["C", 0.3333, 0.5, 0.373], ["C", 0.5, 0.8333, 0.373], ["C", 0.5, 0.3333, 0.373], ["C", 0.6667, 0.6667, 0.373], ["C", 0.8333, 0.0, 0.373], ["C", 0.6667, 0.1667, 0.373], ["C", 0.8333, 0.5, 0.373], ["C", 0.0, 0.8333, 0.373], ["C", 0.0, 0.3333, 0.373], ["H", 0.1667, 0.6667, 0.3491], ["H", 0.3333, 0.0, 0.3491], ["H", 0.1667, 0.1667, 0.3491], ["H", 0.3333, 0.5, 0.3491], ["H", 0.5, 0.8333, 0.3491], ["H", 0.5, 0.3333, 0.3491], ["H", 0.6667, 0.6667, 0.3491], ["H", 0.8333, 0.0, 0.3491], ["H", 0.6667, 0.1667, 0.3491], ["H", 0.8333, 0.5, 0.3491], ["H", 0.0, 0.8333, 0.3491], ["H", 0.0, 0.3333, 0.3491], ["Si", 0.9957, 0.499, 0.9985], ["Si", 0.1707, 0.8388, 0.9966], ["Si", 0.0013, 0.0032, 0.9993], ["Si", 0.169, 0.3357, 0.9997], ["Si", 0.333, 0.669, 0.0001], ["Si", 0.3347, 0.1724, 0.0001], ["Si", 0.5032, 0.5035, 0.9991], ["Si", 0.6686, 0.8356, 0.0014], ["Si", 0.4981, 0.9996, 0.0031], ["Si", 0.666, 0.3308, 0.0014], ["Si", 0.832, 0.6653, 0.001], ["Si", 0.8332, 0.1645, 0.9995], ["C", 0.164, 0.6674, 0.0124], ["C", 0.3334, 0.0034, 0.0141], ["C", 0.1667, 0.1686, 0.014], ["C", 0.3355, 0.5019, 0.0133], ["C", 0.5001, 0.8336, 0.0149], ["C", 0.5022, 0.3373, 0.0139], ["C", 0.6669, 0.6682, 0.0142], ["C", 0.8351, 0.0014, 0.0143], ["C", 0.6679, 0.1653, 0.0147], ["C", 0.8324, 0.499, 0.0145], ["C", 0.0011, 0.835, 0.0124], ["C", 0.9995, 0.3339, 0.0129], ["Si", 0.1656, 0.6667, 0.0553], ["Si", 0.3326, 0.0002, 0.0562], ["Si", 0.1664, 0.1669, 0.0561], ["Si", 0.3337, 0.5, 0.0559], ["Si", 0.4998, 0.8331, 0.0568], ["Si", 0.5003, 0.3343, 0.0562], ["Si", 0.6665, 0.6667, 0.0564], ["Si", 0.8341, 0.0006, 0.0564], ["Si", 0.6673, 0.1665, 0.0567], ["Si", 0.8336, 0.5, 0.0564], ["Si", 0.0007, 0.8339, 0.0554], ["Si", 0.9999, 0.3336, 0.0558], ["C", 0.1667, 0.5, 0.0702], ["C", 0.3333, 0.8333, 0.0702], ["C", 0.1667, 1.0, 0.0702], ["C", 0.3333, 0.3333, 0.0702], ["C", 0.5, 0.6667, 0.0702], ["C", 0.5, 0.1667, 0.0702], ["C", 0.6667, 0.5, 0.0702], ["C", 0.8333, 0.8333, 0.0702], ["C", 0.6667, 1.0, 0.0702], ["C", 0.8333, 0.3333, 0.0702], ["C", 0.0, 0.6667, 0.0702], ["C", 0.0, 0.1667, 0.0702], ["Si", 0.1667, 0.5, 0.1124], ["Si", 0.3333, 0.8333, 0.1124], ["Si", 0.1667, 1.0, 0.1124], ["Si", 0.3333, 0.3333, 0.1124], ["Si", 0.5, 0.6667, 0.1124], ["Si", 0.5, 0.1667, 0.1124], ["Si", 0.6667, 0.5, 0.1124], ["Si", 0.8333, 0.8333, 0.1124], ["Si", 0.6667, 1.0, 0.1124], ["Si", 0.8333, 0.3333, 0.1124], ["Si", 0.0, 0.6667, 0.1124], ["Si", 0.0, 0.1667, 0.1124], ["C", 0.1667, 0.6667, 0.1265], ["C", 0.3333, 0.0, 0.1265], ["C", 0.1667, 0.1667, 0.1265], ["C", 0.3333, 0.5, 0.1265], ["C", 0.5, 0.8333, 0.1265], ["C", 0.5, 0.3333, 0.1265], ["C", 0.6667, 0.6667, 0.1265], ["C", 0.8333, 0.0, 0.1265], ["C", 0.6667, 0.1667, 0.1265], ["C", 0.8333, 0.5, 0.1265], ["C", 0.0, 0.8333, 0.1265], ["C", 0.0, 0.3333, 0.1265], ["Si", 0.1667, 0.6667, 0.1687], ["Si", 0.3333, 0.0, 0.1687], ["Si", 0.1667, 0.1667, 0.1687], ["Si", 0.3333, 0.5, 0.1687], ["Si", 0.5, 0.8333, 0.1687], ["Si", 0.5, 0.3333, 0.1687], ["Si", 0.6667, 0.6667, 0.1687], ["Si", 0.8333, 0.0, 0.1687], ["Si", 0.6667, 0.1667, 0.1687], ["Si", 0.8333, 0.5, 0.1687], ["Si", 0.0, 0.8333, 0.1687], ["Si", 0.0, 0.3333, 0.1687], ["C", 1.0, 0.5, 0.1826], ["C", 0.1667, 0.8333, 0.1826], ["C", 0.0, 0.0, 0.1826], ["C", 0.1667, 0.3333, 0.1826], ["C", 0.3333, 0.6667, 0.1826], ["C", 0.3333, 0.1667, 0.1826], ["C", 0.5, 0.5, 0.1826], ["C", 0.6667, 0.8333, 0.1826], ["C", 0.5, 1.0, 0.1826], ["C", 0.6667, 0.3333, 0.1826], ["C", 0.8333, 0.6667, 0.1826], ["C", 0.8333, 0.1667, 0.1826], ["Si", 1.0, 0.5, 0.2249], ["Si", 0.1667, 0.8333, 0.2249], ["Si", 0.0, 0.0, 0.2249], ["Si", 0.1667, 0.3333, 0.2249], ["Si", 0.3333, 0.6667, 0.2249], ["Si", 0.3333, 0.1667, 0.2249], ["Si", 0.5, 0.5, 0.2249], ["Si", 0.6667, 0.8333, 0.2249], ["Si", 0.5, 1.0, 0.2249], ["Si", 0.6667, 0.3333, 0.2249], ["Si", 0.8333, 0.6667, 0.2249], ["Si", 0.8333, 0.1667, 0.2249], ["C", 0.1667, 0.6667, 0.239], ["C", 0.3333, 0.0, 0.239], ["C", 0.1667, 0.1667, 0.239], ["C", 0.3333, 0.5, 0.239], ["C", 0.5, 0.8333, 0.239], ["C", 0.5, 0.3333, 0.239], ["C", 0.6667, 0.6667, 0.239], ["C", 0.8333, 0.0, 0.239], ["C", 0.6667, 0.1667, 0.239], ["C", 0.8333, 0.5, 0.239], ["C", 0.0, 0.8333, 0.239], ["C", 0.0, 0.3333, 0.239], ["H", 0.1667, 0.6667, 0.2629], ["H", 0.3333, 0.0, 0.2629], ["H", 0.1667, 0.1667, 0.2629], ["H", 0.3333, 0.5, 0.2629], ["H", 0.5, 0.8333, 0.2629], ["H", 0.5, 0.3333, 0.2629], ["H", 0.6667, 0.6667, 0.2629], ["H", 0.8333, 0.0, 0.2629], ["H", 0.6667, 0.1667, 0.2629], ["H", 0.8333, 0.5, 0.2629], ["H", 0.0, 0.8333, 0.2629], ["H", 0.0, 0.3333, 0.2629], ["O", 0.7621, 0.8895, 0.7033], ["O", 0.4817, 0.2731, 0.7761], ["Ta", 0.8604, 0.5754, 0.7488], ["La", 0.5773, 0.865, 0.7884], ["N", 0.5827, 0.9477, 0.8468], ["N", 0.6272, 0.2664, 0.8348], ["La", 0.0194, 0.7106, 0.9259], ["O", 0.3581, 0.9546, 0.7166], ["O", 0.6749, 0.834, 0.6479], ["O", 0.6714, 0.8488, 0.9646], ["O", 0.1305, 0.1076, 0.7155], ["N", 0.9945, 0.7646, 0.7609], ["O", 0.6768, 0.3376, 0.6493], ["O", 0.1091, 0.146, 0.904], ["Ta", 0.8057, 0.3259, 0.9343], ["Ta", 0.6754, 0.5714, 0.9307], ["Ta", 0.6308, 0.9742, 0.9403], ["O", 0.0019, 0.4981, 0.7539], ["O", 0.9402, 0.9664, 0.8546], ["O", 0.9282, 0.323, 0.7987], ["O", 0.5343, 0.8278, 0.9117], ["La", 0.911, 0.7655, 0.8147], ["Ta", 0.6272, 0.1235, 0.865], ["O", 0.9728, 0.5442, 0.8443], ["Ta", 0.9907, 0.6453, 0.6791], ["O", 0.3409, 0.6755, 0.9641], ["Ta", 0.2534, 0.3009, 0.7282], ["N", 0.9962, 0.4927, 0.6514], ["N", 0.1527, 0.6522, 0.6993], ["La", 0.2908, 0.7988, 0.8529], ["La", 0.525, 0.8728, 0.6884], ["O", 0.5011, 0.9959, 0.965], ["N", 0.1836, 0.8552, 0.9589], ["La", 0.322, 0.548, 0.9263], ["N", 0.67, 0.1343, 0.9109], ["La", 0.5435, 0.435, 0.8567], ["O", 0.9673, 0.4836, 0.9616], ["O", 0.358, 0.2077, 0.6484], ["La", 0.3522, 0.0539, 0.9299], ["O", 0.4147, 0.2733, 0.7156], ["La", 0.2427, 0.4463, 0.804], ["N", 0.7763, 0.4991, 0.7905], ["La", 0.3801, 0.1117, 0.8141], ["Ta", 0.8267, 0.3913, 0.8194], ["N", 0.8268, 0.1539, 0.9594], ["O", 0.4197, 0.9753, 0.7821], ["La", 0.9178, 0.9385, 0.7431], ["O", 0.9787, 0.8141, 0.6978], ["O", 0.3743, 0.4425, 0.7596], ["Ta", 0.1843, 0.511, 0.6744], ["O", 0.4769, 0.7998, 0.743], ["O", 0.8302, 0.179, 0.6479], ["La", 0.2407, 0.0215, 0.6812], ["Ta", 0.5593, 0.476, 0.7756], ["O", 0.2708, 0.2102, 0.8482], ["N", 0.6803, 0.5787, 0.7409], ["O", 0.8482, 0.2706, 0.8585], ["O", 0.8151, 0.6457, 0.9646], ["O", 0.5248, 0.5467, 0.9018], ["N", 0.9846, 0.3363, 0.9132], ["Ta", 0.9471, 0.2934, 0.7498], ["O", 0.1779, 0.4208, 0.8579], ["O", 0.8006, 0.7519, 0.9144], ["Ta", 0.8502, 0.8492, 0.6697], ["O", 0.9991, 0.0252, 0.9626], ["N", 0.0021, 0.0016, 0.6498], ["O", 0.7996, 0.8685, 0.7894], ["N", 0.0994, 0.2574, 0.76], ["O", 0.6561, 0.1523, 0.697], ["O", 0.1594, 0.6269, 0.8923], ["O", 0.4779, 0.9872, 0.6496], ["N", 0.335, 0.6561, 0.6515], ["Ta", 0.0228, 0.1879, 0.9386], ["O", 0.1534, 0.9176, 0.8949], ["La", 0.2415, 0.7549, 0.7501], ["O", 0.7624, 0.1252, 0.7558], ["Ta", 0.8258, 0.2998, 0.6797], ["O", 0.5166, 0.5161, 0.9617], ["O", 0.3026, 0.685, 0.8084], ["O", 0.7406, 0.6528, 0.8524], ["La", 0.5927, 0.4489, 0.6822], ["Ta", 0.0289, 0.4314, 0.8748], ["O", 0.2914, 0.4508, 0.7016], ["O", 0.3403, 0.1888, 0.9642], ["N", 0.1675, 0.335, 0.9606], ["La", 0.7015, 0.8186, 0.8741], ["N", 0.9702, 0.3109, 0.7064], ["O", 0.1583, 0.9188, 0.8357], ["N", 0.504, 0.5318, 0.8123], ["N", 0.754, 0.4588, 0.9131], ["N", 0.8276, 0.4847, 0.7022], ["La", 0.5411, 0.1402, 0.7414], ["O", 0.6689, 0.3148, 0.965], ["Ta", 0.1266, 0.0439, 0.8686], ["O", 0.1575, 0.3505, 0.6478], ["O", 0.1379, 0.8098, 0.6485], ["O", 0.4254, 0.0617, 0.8719], ["N", 0.817, 0.6628, 0.6513]]}, "structure_after_r2scan": {"lattice_angstrom": [[9.228, 5.328, 0.0], [-9.228, 5.328, 0.0], [0.0, 0.0, 44.784]], "sites_fractional": [["Si", 0.9999, 0.4969, 0.6125], ["Si", 0.1605, 0.8278, 0.6123], ["Si", 0.0014, 0.0005, 0.6121], ["Si", 0.1622, 0.331, 0.6118], ["Si", 0.3366, 0.6679, 0.6135], ["Si", 0.3351, 0.1734, 0.6128], ["Si", 0.4988, 0.5001, 0.6032], ["Si", 0.6661, 0.8355, 0.6112], ["Si", 0.4943, 0.9982, 0.6139], ["Si", 0.6706, 0.3329, 0.6132], ["Si", 0.8307, 0.6632, 0.6129], ["Si", 0.8316, 0.1664, 0.6117], ["C", 0.1678, 0.6647, 0.5986], ["C", 0.329, 0.0003, 0.5993], ["C", 0.1674, 0.1683, 0.598], ["C", 0.3312, 0.4989, 0.5976], ["C", 0.4996, 0.8342, 0.5984], ["C", 0.5043, 0.3352, 0.5978], ["C", 0.6662, 0.6677, 0.5975], ["C", 0.8334, 0.0007, 0.5979], ["C", 0.6629, 0.1644, 0.5985], ["C", 0.8341, 0.4994, 0.5984], ["C", 0.9966, 0.8305, 0.5977], ["C", 0.998, 0.332, 0.5973], ["Si", 0.1669, 0.6665, 0.5563], ["Si", 0.3318, 0.9996, 0.5567], ["Si", 0.1661, 0.1662, 0.556], ["Si", 0.332, 0.4999, 0.5549], ["Si", 0.4997, 0.834, 0.5562], ["Si", 0.501, 0.3328, 0.5549], ["Si", 0.6675, 0.6676, 0.5548], ["Si", 0.8333, 0.0006, 0.5559], ["Si", 0.666, 0.1661, 0.5564], ["Si", 0.8342, 0.5, 0.5562], ["Si", 0.9996, 0.8325, 0.556], ["Si", 0.9992, 0.3328, 0.5557], ["C", 0.1667, 0.5, 0.5418], ["C", 0.3333, 0.8333, 0.5418], ["C", 0.1667, 1.0, 0.5418], ["C", 0.3333, 0.3333, 0.5418], ["C", 0.5, 0.6667, 0.5418], ["C", 0.5, 0.1667, 0.5418], ["C", 0.6667, 0.5, 0.5418], ["C", 0.8333, 0.8333, 0.5418], ["C", 0.6667, 1.0, 0.5418], ["C", 0.8333, 0.3333, 0.5418], ["C", 0.0, 0.6667, 0.5418], ["C", 0.0, 0.1667, 0.5418], ["Si", 0.1667, 0.5, 0.4995], ["Si", 0.3333, 0.8333, 0.4995], ["Si", 0.1667, 1.0, 0.4995], ["Si", 0.3333, 0.3333, 0.4995], ["Si", 0.5, 0.6667, 0.4995], ["Si", 0.5, 0.1667, 0.4995], ["Si", 0.6667, 0.5, 0.4995], ["Si", 0.8333, 0.8333, 0.4995], ["Si", 0.6667, 1.0, 0.4995], ["Si", 0.8333, 0.3333, 0.4995], ["Si", 0.0, 0.6667, 0.4995], ["Si", 0.0, 0.1667, 0.4995], ["C", 0.1667, 0.6667, 0.4854], ["C", 0.3333, 0.0, 0.4854], ["C", 0.1667, 0.1667, 0.4854], ["C", 0.3333, 0.5, 0.4854], ["C", 0.5, 0.8333, 0.4854], ["C", 0.5, 0.3333, 0.4854], ["C", 0.6667, 0.6667, 0.4854], ["C", 0.8333, 0.0, 0.4854], ["C", 0.6667, 0.1667, 0.4854], ["C", 0.8333, 0.5, 0.4854], ["C", 0.0, 0.8333, 0.4854], ["C", 0.0, 0.3333, 0.4854], ["Si", 0.1667, 0.6667, 0.4432], ["Si", 0.3333, 0.0, 0.4432], ["Si", 0.1667, 0.1667, 0.4432], ["Si", 0.3333, 0.5, 0.4432], ["Si", 0.5, 0.8333, 0.4432], ["Si", 0.5, 0.3333, 0.4432], ["Si", 0.6667, 0.6667, 0.4432], ["Si", 0.8333, 0.0, 0.4432], ["Si", 0.6667, 0.1667, 0.4432], ["Si", 0.8333, 0.5, 0.4432], ["Si", 0.0, 0.8333, 0.4432], ["Si", 0.0, 0.3333, 0.4432], ["C", 1.0, 0.5, 0.4293], ["C", 0.1667, 0.8333, 0.4293], ["C", 0.0, 0.0, 0.4293], ["C", 0.1667, 0.3333, 0.4293], ["C", 0.3333, 0.6667, 0.4293], ["C", 0.3333, 0.1667, 0.4293], ["C", 0.5, 0.5, 0.4293], ["C", 0.6667, 0.8333, 0.4293], ["C", 0.5, 1.0, 0.4293], ["C", 0.6667, 0.3333, 0.4293], ["C", 0.8333, 0.6667, 0.4293], ["C", 0.8333, 0.1667, 0.4293], ["Si", 1.0, 0.5, 0.387], ["Si", 0.1667, 0.8333, 0.387], ["Si", 0.0, 0.0, 0.387], ["Si", 0.1667, 0.3333, 0.387], ["Si", 0.3333, 0.6667, 0.387], ["Si", 0.3333, 0.1667, 0.387], ["Si", 0.5, 0.5, 0.387], ["Si", 0.6667, 0.8333, 0.387], ["Si", 0.5, 1.0, 0.387], ["Si", 0.6667, 0.3333, 0.387], ["Si", 0.8333, 0.6667, 0.387], ["Si", 0.8333, 0.1667, 0.387], ["C", 0.1667, 0.6667, 0.373], ["C", 0.3333, 0.0, 0.373], ["C", 0.1667, 0.1667, 0.373], ["C", 0.3333, 0.5, 0.373], ["C", 0.5, 0.8333, 0.373], ["C", 0.5, 0.3333, 0.373], ["C", 0.6667, 0.6667, 0.373], ["C", 0.8333, 0.0, 0.373], ["C", 0.6667, 0.1667, 0.373], ["C", 0.8333, 0.5, 0.373], ["C", 0.0, 0.8333, 0.373], ["C", 0.0, 0.3333, 0.373], ["H", 0.1667, 0.6667, 0.3491], ["H", 0.3333, 0.0, 0.3491], ["H", 0.1667, 0.1667, 0.3491], ["H", 0.3333, 0.5, 0.3491], ["H", 0.5, 0.8333, 0.3491], ["H", 0.5, 0.3333, 0.3491], ["H", 0.6667, 0.6667, 0.3491], ["H", 0.8333, 0.0, 0.3491], ["H", 0.6667, 0.1667, 0.3491], ["H", 0.8333, 0.5, 0.3491], ["H", 0.0, 0.8333, 0.3491], ["H", 0.0, 0.3333, 0.3491], ["Si", 0.9955, 0.4973, 0.9987], ["Si", 0.1697, 0.8366, 0.997], ["Si", 0.0009, 0.0018, 0.9997], ["Si", 0.1691, 0.3339, 0.9997], ["Si", 0.3328, 0.6672, 0.0002], ["Si", 0.3352, 0.171, 1.0], ["Si", 0.5033, 0.5019, 0.9992], ["Si", 0.6689, 0.8339, 0.0019], ["Si", 0.4985, 0.9979, 0.0031], ["Si", 0.6663, 0.3294, 0.0013], ["Si", 0.832, 0.6636, 0.001], ["Si", 0.8334, 0.1626, 0.9997], ["C", 0.1641, 0.6657, 0.0126], ["C", 0.3338, 0.0019, 0.014], ["C", 0.1673, 0.167, 0.0141], ["C", 0.3357, 0.5005, 0.0133], ["C", 0.5, 0.832, 0.015], ["C", 0.5025, 0.3358, 0.0139], ["C", 0.6672, 0.6668, 0.0143], ["C", 0.835, 0.9998, 0.0147], ["C", 0.6677, 0.1638, 0.0147], ["C", 0.8324, 0.4977, 0.0146], ["C", 0.0005, 0.8335, 0.0125], ["C", 0.9998, 0.3327, 0.013], ["Si", 0.1655, 0.6663, 0.0553], ["Si", 0.3328, 0.0, 0.0561], ["Si", 0.1666, 0.1666, 0.0561], ["Si", 0.3336, 0.4997, 0.0559], ["Si", 0.4997, 0.8327, 0.0568], ["Si", 0.5004, 0.3341, 0.0561], ["Si", 0.6665, 0.6664, 0.0564], ["Si", 0.834, 0.0003, 0.0565], ["Si", 0.6673, 0.1662, 0.0567], ["Si", 0.8335, 0.4996, 0.0564], ["Si", 0.0004, 0.8335, 0.0555], ["Si", 0.9998, 0.3332, 0.0557], ["C", 0.1667, 0.5, 0.0702], ["C", 0.3333, 0.8333, 0.0702], ["C", 0.1667, 1.0, 0.0702], ["C", 0.3333, 0.3333, 0.0702], ["C", 0.5, 0.6667, 0.0702], ["C", 0.5, 0.1667, 0.0702], ["C", 0.6667, 0.5, 0.0702], ["C", 0.8333, 0.8333, 0.0702], ["C", 0.6667, 1.0, 0.0702], ["C", 0.8333, 0.3333, 0.0702], ["C", 0.0, 0.6667, 0.0702], ["C", 0.0, 0.1667, 0.0702], ["Si", 0.1667, 0.5, 0.1124], ["Si", 0.3333, 0.8333, 0.1124], ["Si", 0.1667, 1.0, 0.1124], ["Si", 0.3333, 0.3333, 0.1124], ["Si", 0.5, 0.6667, 0.1124], ["Si", 0.5, 0.1667, 0.1124], ["Si", 0.6667, 0.5, 0.1124], ["Si", 0.8333, 0.8333, 0.1124], ["Si", 0.6667, 1.0, 0.1124], ["Si", 0.8333, 0.3333, 0.1124], ["Si", 0.0, 0.6667, 0.1124], ["Si", 0.0, 0.1667, 0.1124], ["C", 0.1667, 0.6667, 0.1265], ["C", 0.3333, 0.0, 0.1265], ["C", 0.1667, 0.1667, 0.1265], ["C", 0.3333, 0.5, 0.1265], ["C", 0.5, 0.8333, 0.1265], ["C", 0.5, 0.3333, 0.1265], ["C", 0.6667, 0.6667, 0.1265], ["C", 0.8333, 0.0, 0.1265], ["C", 0.6667, 0.1667, 0.1265], ["C", 0.8333, 0.5, 0.1265], ["C", 0.0, 0.8333, 0.1265], ["C", 0.0, 0.3333, 0.1265], ["Si", 0.1667, 0.6667, 0.1687], ["Si", 0.3333, 0.0, 0.1687], ["Si", 0.1667, 0.1667, 0.1687], ["Si", 0.3333, 0.5, 0.1687], ["Si", 0.5, 0.8333, 0.1687], ["Si", 0.5, 0.3333, 0.1687], ["Si", 0.6667, 0.6667, 0.1687], ["Si", 0.8333, 0.0, 0.1687], ["Si", 0.6667, 0.1667, 0.1687], ["Si", 0.8333, 0.5, 0.1687], ["Si", 0.0, 0.8333, 0.1687], ["Si", 0.0, 0.3333, 0.1687], ["C", 1.0, 0.5, 0.1826], ["C", 0.1667, 0.8333, 0.1826], ["C", 0.0, 0.0, 0.1826], ["C", 0.1667, 0.3333, 0.1826], ["C", 0.3333, 0.6667, 0.1826], ["C", 0.3333, 0.1667, 0.1826], ["C", 0.5, 0.5, 0.1826], ["C", 0.6667, 0.8333, 0.1826], ["C", 0.5, 1.0, 0.1826], ["C", 0.6667, 0.3333, 0.1826], ["C", 0.8333, 0.6667, 0.1826], ["C", 0.8333, 0.1667, 0.1826], ["Si", 1.0, 0.5, 0.2249], ["Si", 0.1667, 0.8333, 0.2249], ["Si", 0.0, 0.0, 0.2249], ["Si", 0.1667, 0.3333, 0.2249], ["Si", 0.3333, 0.6667, 0.2249], ["Si", 0.3333, 0.1667, 0.2249], ["Si", 0.5, 0.5, 0.2249], ["Si", 0.6667, 0.8333, 0.2249], ["Si", 0.5, 1.0, 0.2249], ["Si", 0.6667, 0.3333, 0.2249], ["Si", 0.8333, 0.6667, 0.2249], ["Si", 0.8333, 0.1667, 0.2249], ["C", 0.1667, 0.6667, 0.239], ["C", 0.3333, 0.0, 0.239], ["C", 0.1667, 0.1667, 0.239], ["C", 0.3333, 0.5, 0.239], ["C", 0.5, 0.8333, 0.239], ["C", 0.5, 0.3333, 0.239], ["C", 0.6667, 0.6667, 0.239], ["C", 0.8333, 0.0, 0.239], ["C", 0.6667, 0.1667, 0.239], ["C", 0.8333, 0.5, 0.239], ["C", 0.0, 0.8333, 0.239], ["C", 0.0, 0.3333, 0.239], ["H", 0.1667, 0.6667, 0.2629], ["H", 0.3333, 0.0, 0.2629], ["H", 0.1667, 0.1667, 0.2629], ["H", 0.3333, 0.5, 0.2629], ["H", 0.5, 0.8333, 0.2629], ["H", 0.5, 0.3333, 0.2629], ["H", 0.6667, 0.6667, 0.2629], ["H", 0.8333, 0.0, 0.2629], ["H", 0.6667, 0.1667, 0.2629], ["H", 0.8333, 0.5, 0.2629], ["H", 0.0, 0.8333, 0.2629], ["H", 0.0, 0.3333, 0.2629], ["O", 0.7618, 0.8833, 0.7035], ["O", 0.4853, 0.2666, 0.7775], ["Ta", 0.8667, 0.5691, 0.7494], ["La", 0.5798, 0.8533, 0.7889], ["N", 0.5854, 0.9387, 0.8465], ["N", 0.63, 0.2598, 0.836], ["La", 0.0203, 0.704, 0.9262], ["O", 0.3628, 0.9504, 0.7167], ["O", 0.675, 0.8295, 0.6479], ["O", 0.6719, 0.8456, 0.9651], ["O", 0.1338, 0.1002, 0.7165], ["N", 0.0008, 0.7574, 0.7614], ["O", 0.6776, 0.3367, 0.6497], ["O", 0.1064, 0.1405, 0.9041], ["Ta", 0.8059, 0.3224, 0.9341], ["Ta", 0.6751, 0.5666, 0.9311], ["Ta", 0.6333, 0.9709, 0.9407], ["O", 0.005, 0.4906, 0.7545], ["O", 0.9406, 0.9584, 0.8545], ["O", 0.9222, 0.3089, 0.7984], ["O", 0.5366, 0.8253, 0.912], ["La", 0.9161, 0.7591, 0.8154], ["Ta", 0.631, 0.1149, 0.8654], ["O", 0.976, 0.5379, 0.8445], ["Ta", 0.9977, 0.6438, 0.6793], ["O", 0.3398, 0.6735, 0.9641], ["Ta", 0.2537, 0.2964, 0.7282], ["N", 0.9998, 0.4905, 0.6517], ["N", 0.155, 0.6468, 0.6996], ["La", 0.296, 0.791, 0.8528], ["La", 0.5282, 0.8742, 0.6885], ["O", 0.5017, 0.9918, 0.9649], ["N", 0.1807, 0.8514, 0.9593], ["La", 0.3214, 0.5435, 0.9267], ["N", 0.6734, 0.1317, 0.9109], ["La", 0.5472, 0.4288, 0.8567], ["O", 0.9684, 0.4825, 0.9617], ["O", 0.3564, 0.206, 0.6483], ["La", 0.3506, 0.0467, 0.9305], ["O", 0.416, 0.2671, 0.7161], ["La", 0.2459, 0.4379, 0.8042], ["N", 0.7772, 0.4883, 0.7907], ["La", 0.3827, 0.1028, 0.8153], ["Ta", 0.8284, 0.3829, 0.8199], ["N", 0.8275, 0.1513, 0.9598], ["O", 0.4208, 0.9672, 0.7825], ["La", 0.9175, 0.9295, 0.7431], ["O", 0.9789, 0.8095, 0.6976], ["O", 0.3791, 0.4321, 0.7592], ["Ta", 0.1891, 0.5086, 0.6741], ["O", 0.4784, 0.7906, 0.743], ["O", 0.8316, 0.1767, 0.648], ["La", 0.246, 0.0201, 0.6816], ["Ta", 0.5643, 0.4705, 0.7761], ["O", 0.2728, 0.2032, 0.849], ["N", 0.6846, 0.5714, 0.7411], ["O", 0.853, 0.2628, 0.8586], ["O", 0.8171, 0.6434, 0.9646], ["O", 0.5255, 0.5405, 0.9016], ["N", 0.9879, 0.3355, 0.9136], ["Ta", 0.9485, 0.285, 0.7502], ["O", 0.1832, 0.4185, 0.8577], ["O", 0.801, 0.7462, 0.9147], ["Ta", 0.8509, 0.8448, 0.6698], ["O", 0.999, 0.0244, 0.9631], ["N", 0.0013, 0.9975, 0.6499], ["O", 0.8037, 0.8599, 0.7896], ["N", 0.1028, 0.253, 0.7606], ["O", 0.6606, 0.1544, 0.6976], ["O", 0.1657, 0.6242, 0.8923], ["O", 0.4776, 0.9857, 0.6497], ["N", 0.3405, 0.6531, 0.6516], ["Ta", 0.0239, 0.1865, 0.9388], ["O", 0.154, 0.9137, 0.8958], ["La", 0.2459, 0.7496, 0.7509], ["O", 0.7648, 0.1145, 0.7551], ["Ta", 0.8313, 0.2991, 0.68], ["O", 0.5168, 0.5141, 0.9619], ["O", 0.3055, 0.6769, 0.8078], ["O", 0.7441, 0.6456, 0.8525], ["La", 0.6023, 0.448, 0.6861], ["Ta", 0.0326, 0.4266, 0.8746], ["O", 0.2946, 0.448, 0.7016], ["O", 0.3432, 0.1866, 0.9641], ["N", 0.1688, 0.3329, 0.9608], ["La", 0.7026, 0.8108, 0.8739], ["N", 0.9737, 0.3041, 0.7065], ["O", 0.1601, 0.9122, 0.8367], ["N", 0.5079, 0.5293, 0.812], ["N", 0.7555, 0.4543, 0.913], ["N", 0.8344, 0.4816, 0.7025], ["La", 0.5439, 0.1333, 0.7426], ["O", 0.6695, 0.3122, 0.9649], ["Ta", 0.1265, 0.0371, 0.869], ["O", 0.1611, 0.3485, 0.6476], ["O", 0.1396, 0.8075, 0.6487], ["O", 0.4285, 0.0509, 0.8721], ["N", 0.8133, 0.6581, 0.6513]]}, "definitions": "The barrier for holes is the channel's valence edge less the insulator's, and that for electrons is the insulator's conduction edge less the channel's. By our own rule, the glass's valence edge passes over one filled level for every 20 anions, which in oxides usually puts it 0.2 to 0.7 eV under the highest, and with nitrogen can put it further. Its conduction edge passes over up to as many empty levels that are spread over fewer than ten atoms.", "run_times": ["r²SCAN and HSE06 on the channel's crystal (8 atoms): 8 s on 16 vCPUs (Intel Xeon).", "melt, quench and vibrations of the glass with PET-MAD, 6 runs (93 atoms): 2,244 to 2,349 s each on 4 vCPUs (AMD EPYC).", "r²SCAN relaxation of the glass in the DFT code, 6 runs (93 atoms): 164 to 508 s each on 16 vCPUs (AMD EPYC, Intel Xeon).", "levels of the glass in the DFT code, once with HSE06 and twice with dielectric-dependent PBE0, 6 runs (93 atoms): 208 to 1,402 s each on 16 vCPUs (AMD EPYC, Intel Xeon).", "melt and quench of the insulator on the channel with PET-MAD, 10 runs (266 atoms): 954 to 1,816 s each on 16 vCPUs (AMD EPYC).", "r²SCAN relaxation of the stack in the DFT code, 10 runs (362 atoms): 222 to 765 s each on 16 vCPUs (Intel Xeon)."]}